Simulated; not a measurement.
{"formula": "Y4N2Te2Se", "space_group": "C2/m", "property": "Seebeck coefficient against doping and temperature", "of": {"carriers": "holes"}, "method": {"name": "Boltzmann equation at a constant relaxation time, on HSE06's bands with spin–orbit coupling, as our own script fitted them to its levels and r²SCAN's", "program": "Our DFT code and BoltzTraP2 26.3.1", "known_error": "In our tests on 16 doped crystals with gaps under 1 eV in r²SCAN, it missed 66 measured coefficients by 20 μV/K in the median, and nine in ten by under 70."}, "notes": ["BoltzTraP2 interpolated the bands from 389 k-points that symmetry leaves distinct, and misses further points near the edges by about 1 meV.", "Each mass is that of one parabolic band with as many holes and the same conductivity or Seebeck coefficient. Those are of the holes alone, and count the undoped crystal's own among them.", "The values without an axis are for grains of all orientations side by side. In so low a symmetry the axes are the conductivity's principal ones, which are found anew at each doping and temperature.", "While one sign of carrier conducts, the coefficient depends on how the relaxation time changes with energy, and not on its length. The second set of values has scattering in proportion to the density of states, which in doped crystals missed measurements by more, nearly always falling short, and sometimes had the wrong sign.", "The highest power factor is sought among the dopings of 10¹⁷ to 10²¹ per cm³ that give the coefficient the carriers' own sign, and leave the Fermi level within 0.5 eV of the gap.", "Doping only moves the Fermi level in the static crystal's bands, which is crude at 10²¹ per cm³. Phonon drag and polarons are left out, and whether the crystal can be so doped or so heated isn't calculated."], "caution": "Some of these results are doubtful; see the notes after them.", "structure": {"cell": {"a": 15.64, "b": 4.013, "c": 7.263, "beta": 106.5}, "sites": [["Y", "4i", 0.2104, 0, 0.1482], ["Y", "4i", 0.446, 0, 0.2262], ["N", "4i", 0.3233, 0, 0.0119], ["Te", "4i", 0.1344, 0, 0.5374], ["Se", "2a", 0, 0, 0]], "relaxed_in": "r²SCAN", "starting_structure": "a calculated one from the Alexandria database"}, "values": {"net_doping_per_cm3": [1e+18, 1e+19, 1e+20, 1e+21], "seebeck_coefficient_microvolt_per_K": {"300 K": [485, 290, 122, 24], "600 K": [578, 381, 192, 49], "900 K": [592, 431, 238, 76]}, "seebeck_coefficient_with_scattering_by_density_of_states_microvolt_per_K": {"300 K": [420, 229, 80, 2], "600 K": [518, 322, 140, 9], "900 K": [547, 373, 182, 23]}, "seebeck_coefficient_by_axis_microvolt_per_K": {"best conducting": {"300 K": [487, 293, 123, 20], "600 K": [579, 381, 192, 42], "900 K": [585, 428, 235, 66]}, "second": {"300 K": [478, 284, 115, 36], "600 K": [571, 374, 187, 70], "900 K": [614, 432, 242, 102]}, "third": {"300 K": [473, 279, 118, 51], "600 K": [582, 386, 203, 85], "900 K": [637, 455, 265, 116]}}, "conductivity_over_relaxation_time_1e18_per_ohm_m_s": {"300 K": [0.079, 0.79, 7.4, 47], "600 K": [0.07, 0.7, 6.7, 44], "900 K": [0.065, 0.61, 5.9, 41]}, "conductivity_over_relaxation_time_by_axis_1e18_per_ohm_m_s": {"best conducting": {"300 K": [0.19, 1.9, 18, 110], "600 K": [0.17, 1.7, 16, 100], "900 K": [0.16, 1.5, 14, 94]}, "second": {"300 K": [0.033, 0.32, 2.9, 18], "600 K": [0.027, 0.27, 2.5, 18], "900 K": [0.024, 0.23, 2.2, 17]}, "third": {"300 K": [0.016, 0.16, 1.3, 11], "600 K": [0.013, 0.13, 1.3, 11], "900 K": [0.013, 0.12, 1.2, 11]}}, "undoped_seebeck_coefficient_microvolt_per_K": {"600 K": 273, "900 K": 182}, "undoped_seebeck_coefficient_with_scattering_by_density_of_states_microvolt_per_K": {"600 K": 487, "900 K": 297}, "undoped_seebeck_coefficient_by_axis_microvolt_per_K": {"best conducting": {"600 K": 219, "900 K": 127}, "second": {"600 K": 530, "900 K": 462}, "third": {"600 K": 596, "900 K": 534}}, "undoped_conductivity_over_relaxation_time_1e18_per_ohm_m_s": {"600 K": 0.00036, "900 K": 0.019}, "undoped_conductivity_over_relaxation_time_by_axis_1e18_per_ohm_m_s": {"best conducting": {"600 K": 0.00091, "900 K": 0.049}, "second": {"600 K": 0.00012, "900 K": 0.0058}, "third": {"600 K": 5.8e-05, "900 K": 0.003}}, "undoped_carriers_of_each_sign_per_cm3": {"600 K": 3300000000000000.0, "900 K": 2e+17}, "fermi_level_below_the_valence_band_top_eV": {"300 K": [-0.08, -0.02, 0.07, 0.31], "600 K": [-0.22, -0.1, 0.04, 0.3], "900 K": [-0.38, -0.2, -0.01, 0.28]}, "conductivity_mass_in_electron_masses": {"300 K": [0.36, 0.36, 0.38, 0.6], "600 K": [0.4, 0.4, 0.42, 0.63], "900 K": [0.46, 0.46, 0.48, 0.69]}, "seebeck_mass_in_electron_masses": {"300 K": [0.94, 0.94, 0.99, 0.81], "600 K": [0.96, 0.96, 0.97, 0.83], "900 K": [0.95, 0.95, 0.95, 0.87]}, "highest_power_factor_over_relaxation_time_1e10_W_per_m_K2_s": {"300 K": 11, "600 K": 26, "900 K": 38}, "doping_at_that_power_factor_per_cm3": {"300 K": 8e+19, "600 K": 2e+20, "900 K": 2e+20}, "seebeck_coefficient_at_that_power_factor_microvolt_per_K": {"300 K": 134, "600 K": 158, "900 K": 168}, "gap_of_these_bands_eV": 1.05}, "ground_state": {"method": "r²SCAN", "program": "our DFT code", "energy_above_hull_meV_per_atom": 48, "magnetic_order": "none"}, "repeats": [{"of": "Boltzmann transport at a constant relaxation time", "report": ["VASP repeated HSE06, without spin–orbit coupling and on a coarser k-mesh, at 38 of the fit's k-points, chiefly those near the carriers' band edges. Its levels near the edges there differ from our DFT code's by up to 3 meV, and the fit was made again with those differences added. What the finer mesh and the coupling do to the bands is still our DFT code's, and is unchecked. The interpolation, the sums and what is assumed of the scattering are the same for both codes.", "The bands then have a gap of 1.05 eV.", "At the same dopings, the Seebeck coefficients in μV/K are 485, 291, 122 and 24 at 300 K; 578, 381, 192 and 49 at 600 K; 591, 431, 238 and 76 at 900 K.", "Undoped, the coefficient is 272 at 600 K; 181 at 900 K.", "The doped conductivities over the relaxation time, in 10¹⁸/(Ω m s), are 0.079, 0.78, 7.3 and 47 at 300 K; 0.07, 0.7, 6.7 and 44 at 600 K; 0.065, 0.61, 5.8 and 41 at 900 K."], "run_times": {"this_calculation": ["Our DFT code, HSE06 single point with band energies, 7 runs (9 atoms, 15 k-points): from 11 s to 17 s (both of those: bands at 6 k-points) on 16 vCPUs (Intel Xeon), summing to 92 s.", "BoltzTraP2, band interpolation and Boltzmann transport (9 atoms, 5 bands, 389 irreducible k-points): 5 s on 4 vCPUs (AMD EPYC).", "BoltzTraP2, band interpolation and search for valleys (9 atoms, 5 bands, 389 irreducible k-points): 4 s on 4 vCPUs (AMD EPYC)."]}}], "notes_on_the_results": {"notes": ["The bands are r²SCAN's, corrected by a fit to HSE06's own levels at 47 k-points. Near the edges the fit misses a point that is left out of it by about 2 meV, on average.", "The bands have a gap of 1.05 eV, against a gap of 0.70 eV in r²SCAN with spin–orbit coupling.", "Within 0.3 eV of their top, the valence bands have maxima at a point near k = (0.54, 0, 0.37) (2 valleys) and at Γ (one valley, 0.11 eV lower). Here k is in the reciprocal axes of the conventional cell. Valleys with a barrier of under 15 meV between them count as one.", "The undoped crystal's own electrons and holes change the coefficient by 10 μV/K or more up to 10¹⁸ per cm³ at 900 K, and the second set's often at heavier doping and lower temperature too. Those values hang on the gap, and on giving electrons and holes the same relaxation time.", "The undoped values hang on the gap, and the coefficient above all on the assumption that electrons and holes have the same relaxation time. At 600 K they hold only for a perfect crystal, since a real one's defects can outnumber so few carriers. At 300 K the gap is too wide for the sums to give them.", "The remaining notes are on the crystal's structure and ground state.", "Without spin–orbit coupling, a narrow gap in r²SCAN of a compound of Sb, Te, Hg or Tl can be too wide as well as too narrow."]}, "run_times": {"this_property": ["Our DFT code, r²SCAN+SOC single point with band energies, 6 runs (9 atoms, 96 k-points): from 14 s (bands at 7 k-points) to 41 s (bands at 118 k-points) on 16 vCPUs (Intel Xeon), summing to 3.2 min.", "Our DFT code, HSE06+SOC single point with band energies, 2 runs (9 atoms, 16 k-points, light settings): 2.0 min (bands at 22 k-points) and 2.0 min (bands at 18 k-points) on 16 vCPUs (Intel Xeon).", "BoltzTraP2, band interpolation and Boltzmann transport (9 atoms, 5 bands, 389 irreducible k-points): 6 s on 4 vCPUs (AMD EPYC).", "BoltzTraP2, band interpolation and search for valleys (9 atoms, 5 bands, 389 irreducible k-points): 5 s on 4 vCPUs (AMD EPYC)."]}}